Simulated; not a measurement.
{"formula": "TiNiP", "space_group": "P-62m", "property": "magnetic ground state among collinear orders", "method": {"name": "r²SCAN", "program": "dft", "known_error": "On metals with no moment on V to Ni or in an f shell in our tests, it told rightly whether a magnet has a net moment or is an antiferromagnet in 4 of 7, gave moments to 7 of 18 that have no magnetic order, and made weak magnets' moments several times too large. Its competing phases and elements may have used any of our builds. Put on one zero, their energies agreed within 0.13 meV per atom in nine of ten, but about one magnetic run in fifty ended in another state."}, "notes": ["The moments are spins alone, and a site's is that within a sphere whose radius is about 0.4 of its atom's shortest bond.", "The polarisation is averaged over about 0.1 eV."], "caution": "Some of these results are doubtful; see the notes after them.", "values": {"magnetic_order": "ferromagnetic", "kind_of_order_is_decided_in_this_method": true, "net_moment_μB_per_formula_unit": 0.45, "magnetisation_T": 0.14, "site_moments_μB": {"Ti": 0.27, "Ni": 0.09}, "spin_polarisation_at_fermi_level_percent": 23, "list_of_orders": [{"order": "parallel spins", "energy_meV_per_magnetic_atom": 0}, {"order": "spins opposed in all of the Ti–Ti pairs at 3.59 Å", "energy_meV_per_magnetic_atom": 6.0}, {"order": "no moments", "energy_meV_per_magnetic_atom": 10.5}]}, "structure": {"cell": {"a": 5.984, "c": 3.592}, "sites": [["Ti", "3f", 0.4093, 0, 0], ["Ni", "3g", 0.7453, 0, 0.5], ["P", "1a", 0, 0, 0], ["P", "2d", "1/3", "2/3", 0.5]], "relaxed_in": "r²SCAN", "starting_structure": "a calculated one from the Alexandria database"}, "ground_state": {"method": "r²SCAN", "program": "dft", "energy_above_hull_meV_per_atom": 40}, "notes_on_the_results": {"notes": ["By their coarse meshes of k-points, the list's energies can be several meV off.", "The crystal lies 40 meV per atom above another structure of this formula, one from the Materials Project in space group Pnma.", "DFT often gives a metal weak moments that the real one lacks, so this one's may not be real.", "This is the lowest state found from seven collinear starts. The list's distances and energies, per Ti, are from rougher runs with fewer k-points, on the structure relaxed from parallel spins. With the two compared states relaxed and with the full k-points, the best other state lies 5.1 meV per Ti higher."]}}